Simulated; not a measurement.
{"formula": "SrNbO3", "space_group": "Imma", "property": "Bader charges", "method": {"name": "r²SCAN, with Bader's analysis of the density", "program": "our DFT code", "known_error": "In our tests on over 100 crystals, our DFT code's and VASP's mean charges of an element differed by 0.01 e in the median, and by about 0.3 e at most, in perchlorates, where our DFT code's match a calculation with all the electrons."}, "notes": ["A Bader charge is not an oxidation state: in a salt it's usually smaller, and in an alloy it also counts how the atoms share the space.", "Our own script averages the atoms' charges, and gives any maximum of the density on a bond between two like atoms of a non-metal or metalloid to those atoms.", "Electrons between the atoms, as in an electride, count as an atom's unless the density has a maximum there.", "The remaining notes are on the crystal's structure and ground state.", "A measured crystal that otherwise matches it is reported with a distortion to a lower symmetry, which the calculated one lacks."], "values": {"mean_charges_e": {"Sr": 1.63, "Nb": 2.48, "O": -1.37}, "mean_basin_volumes_Å3": {"Sr": 16.3, "Nb": 9.8, "O": 13.1}}, "structure": {"cell": {"a": 5.696, "b": 8.038, "c": 5.721}, "sites": [["Sr", "4e", 0, 0.25, 0.498], ["Nb", "4a", 0, 0, 0], ["O", "4e", 0, 0.25, 0.958], ["O", "8g", 0.25, 0.0217, 0.25]], "relaxed_in": "r²SCAN", "starting_structure": "a calculated one from the Open Quantum Materials Database"}, "ground_state": {"method": "r²SCAN", "program": "our DFT code", "energy_above_hull_meV_per_atom": 1, "magnetic_order": "none"}, "run_times": {"this_property": ["Our DFT code, r²SCAN single point with Bader charges (10 atoms, 9×9×9 k-mesh): 26 s on 4 vCPUs (AMD EPYC)."]}}